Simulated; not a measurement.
{"formula": "ScNiIrAl", "space_group": "F-43m", "property": "Bader charges", "method": {"name": "r²SCAN, with Bader's analysis of the density", "program": "our DFT code", "known_error": "In our tests on over 100 crystals, our DFT code's and VASP's mean charges of an element differed by 0.01 e in the median, and by about 0.3 e at most, in perchlorates, where our DFT code's match a calculation with all the electrons."}, "notes": ["A Bader charge is not an oxidation state: in a salt it's usually smaller, and in an alloy it also counts how the atoms share the space.", "Our own script averages the atoms' charges, and gives any maximum of the density on a bond between two like atoms of a non-metal or metalloid to those atoms.", "Electrons between the atoms, as in an electride, count as an atom's unless the density has a maximum there.", "The values leave out spin–orbit coupling."], "caution": "The crystal's structure or ground state is in some doubt; see the notes after the results.", "values": {"mean_charges_e": {"Sc": 1.57, "Ni": -0.71, "Ir": -2.64, "Al": 1.78}, "mean_basin_volumes_Å3": {"Sc": 9.2, "Ni": 15.2, "Ir": 26.5, "Al": 6.7}}, "structure": {"cell": {"a": 6.131}, "sites": [["Sc", "4a", 0, 0, 0], ["Ni", "4c", 0.25, 0.25, 0.25], ["Ir", "4d", 0.75, 0.75, 0.75], ["Al", "4b", 0.5, 0.5, 0.5]], "relaxed_in": "r²SCAN", "starting_structure": "a calculated one from the Alexandria database"}, "ground_state": {"method": "r²SCAN", "program": "our DFT code", "energy_above_hull_meV_per_atom": 53, "magnetic_order": "ferromagnetic"}, "notes_on_the_results": {"notes": ["The remaining notes are on the crystal's structure and ground state.", "DFT often gives a metal weak moments that the real one lacks, so this one's may not be real."]}, "run_times": {"this_property": ["Our DFT code, r²SCAN single point with Bader charges (4 atoms, 15×15×15 k-mesh, spin-polarised): 50 s on 4 vCPUs (AMD EPYC)."]}}